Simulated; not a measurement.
{"formula": "AlTaO4", "space_group": "C2/m", "property": "point defect", "of": {"defect": "Ti on Ta's site"}, "method": {"name": "r²SCAN supercell at one k-point, searched from several starting structures in PBEsol, corrected for its size, and set against HSE06's band edges", "program": "VASP 6.6.1, with our DFT code for the band edges and the permittivity, and pydefect 0.10.1 for the correction", "known_error": "Twenty-four acceptors' levels were 0.26 eV from measured ones on average, and mostly too deep; formation energies were 0.5 eV off for Schottky and Frenkel pairs, nearly all in halides, and a like calculation of neutral oxygen vacancies was 0.8 eV off."}, "notes": ["Charges from +3 to −1 were calculated, in a supercell of 96 atoms whose images lie 9.9 Å apart. There, at one mean-value k-point, away from Γ, VASP relaxed 13 defect structures with PBEsol, and then, with r²SCAN, the best at each charge that the defect held. A relaxation stops, often at its first step in the second functional, once it is predicted to gain under 4 meV more in the first or 8 meV in the second, and that gain is counted. One that runs out of steps may have up to 50 meV left. The size correction (after Kumagai and Oba) uses a static permittivity of 9.0 to 13.3 by axis.", "Where Ti has a partly filled d or f shell, its levels are less sure, since r²SCAN misplaces such a shell.", "Its structure at a charge of +1 isn't described here, and may differ by bonds that are broken or made. Only the nearest neighbours are listed, so longer bonds may be left out. In such a compound of Ta, HSE06's gap may be too wide as well as too narrow, and the levels' depths err with it. The edges' error also passes into the formation energies of charged states, and of those with a shallow or localised carrier.", "The remaining notes are on the crystal's structure and ground state.", "A real form can lie above another if it is made at high pressure or temperature. DFT can also misrank two forms, as r²SCAN puts rutile above anatase, and hcp Co above bcc.", "In a wide-gap oxide of Ti, V, Nb, Ta, Mo or W, the gap in r²SCAN is typically 0 to 15% below the measured edge of absorption, by our tests."], "caution": "Some of these results are doubtful; see the notes after them.", "values": {"host_band_gap_eV": 5.74, "stable_charges": null, "transition_levels": [{"charges": "+2/+1", "above_valence_band_eV": null, "below_conduction_band_eV": null}, {"charges": "+1/0", "above_valence_band_eV": null, "below_conduction_band_eV": null}, {"charges": "0/-1", "above_valence_band_eV": 1.31, "below_conduction_band_eV": 4.44}], "formation_energy_with_fermi_level_at_valence_band_top_eV": {"+2": 0.31, "+1": null, "0": 1.89, "-1": 3.2}, "formation_energy_with_fermi_level_in_mid_gap_eV": 0.33, "growth_for_these_energies": {"favours_the_defect": "most", "chemical_potentials_from_elements_at_0_K_eV": {"Ti": -7.78, "Ta": -8.19}, "in_equilibrium_with": ["O₂ gas at 1000 K and 1 bar", "solid Al₂O₃ from the Materials Project", "solid TiO₂ from the Materials Project"]}, "unpaired_electrons": {"+2": 1, "+1": 0, "0": 1, "-1": 0}, "capture_of_a_carrier": {"charge_before": 0, "captures": "electron", "zero_phonon_line_eV": 4.44, "relaxation_energy_eV": 1.32, "mean_phonon_energy_meV": 69, "huang_rhys_factor": 19.2, "classical_barrier_to_nonradiative_capture_eV": 1.84, "emission_peak_if_radiative_eV": 3.12, "emission_width_at_300_K_eV": 0.76}}, "structure": {"cell": {"a": 12.131, "b": 3.779, "c": 6.457, "beta": 107.69}, "sites": [["Al", "4i", 0.2009, 0, 0.3208], ["Ta", "4i", 0.1057, 0, 0.7334], ["O", "4i", 0.0576, 0, 0.3646], ["O", "4i", 0.1413, 0, 0.026], ["O", "4i", 0.2623, 0, 0.642], ["O", "4i", 0.3585, 0, 0.2974]], "relaxed_in": "r²SCAN", "starting_structure": "a measured one from the Crystallography Open Database"}, "ground_state": {"method": "r²SCAN", "program": "our DFT code", "energy_above_hull_meV_per_atom": 7, "magnetic_order": "none"}, "notes_on_the_results": {"notes": ["Aligned by the mean electrostatic potential, HSE06's valence-band top lies 0.76 eV below r²SCAN's, and its conduction-band bottom 0.33 eV above r²SCAN's, whose gap is 4.65 eV with the supercell's settings. These values leave out spin–orbit coupling, which hardly changes the ground state's gap. Unless it is said below, a deep level stays put while those edges move, so its depth changes by that edge's shift.", "At a charge of −1, it has 5 O at 1.74 to 2.20 Å, where Ta had 5 O at 1.81 to 2.15 Å. At a charge of 0, with one unpaired electron and 66% of the atoms' spin on one O, it has 6 O at 1.83 to 2.14 Å, where Ta had 6 O at 1.81 to 2.27 Å. At a charge of +2, with one unpaired electron and 88% of the atoms' spin on two O, it has 6 O at 1.87 to 2.13 Å, where Ta had 5 O at 1.81 to 2.15 Å, and lies 0.5 Å off the site, and one O atom has moved 1.4 Å off its site.", "At a charge of 0 the defect can capture an electron from the conduction-band bottom, which frees 4.44 eV. The atoms then move, by 1.8 amu^½ Å in mass-weighted distance, and give 1.32 eV to phonons, so the emission peaks at 3.12 eV. Of that relaxation, 0.35 eV is the correction for the cell's size, mostly for the ions' polarisation beyond it. The motion and its forces are only those within the cell. By the forces that set off that motion, the phonons' mean energy is 69 meV, and so the Huang–Rhys factor is 19. That makes the band 0.71 eV wide at half its height in the cold, and 0.76 eV at 300 K. The two states' parabolas cross 1.8 eV up, which is the classical barrier to capture without light. Any error in HSE06's gap passes into these energies. Stiff modes rule the phonons' mean energy, so the Huang–Rhys factor is a lower bound. The electron is taken from its band's edge, though by this method it first traps itself in this crystal, by 0.38 eV, which would lower the zero-phonon line by as much. In our tests in GaN, this method's emission peaks were 0.15 to 0.9 eV too low.", "The closed shell at a charge of +1 came out unstable beside a stable open one, from whose structure it wasn't started. So a lower form or spin of it may have been missed, and its energy and levels aren't settled.", "These numbers aren't settled, and are only for information. The charges that came out stable are +2, 0 and −1. With the Fermi level at the valence-band top, the formation energy came out at 2.02 eV at a charge of +3 and 1.45 eV at +1. Counted from the valence-band top, the runs put the level (+2/0) at 0.79 eV.", "O₂ is taken as no richer than at 1000 K and 1 bar, and all else is at 0 K. With the Fermi level less than 2.55 eV below the conduction-band bottom its energy is below zero, so it would form until it had pushed the Fermi level back.", "The remaining notes are on the crystal's structure and ground state.", "The crystal lies 7 meV per atom above another structure of this formula, a measured one (COD 9004254) in space group Pbcn."]}, "run_times": {"this_property": ["Our DFT code, r²SCAN single point (12 atoms, 72 k-points): 5 s on 4 vCPUs (Intel Xeon Platinum 8375C).", "Our DFT code, HSE06 single point with band energies (12 atoms, 36 k-points, bands at 7 k-points): 35 s on 16 vCPUs (AMD EPYC).", "Our DFT code, r²SCAN single point with band energies (12 atoms, 128 k-points, bands at 4 k-points): 8 s on 4 vCPUs (AMD EPYC).", "Our DFT code, r²SCAN DFPT Γ-point phonons, permittivity and Born charges with their ground state (12 atoms, 72 k-points, further k-points of its own for the field's response): 15 s on 16 vCPUs (AMD EPYC).", "pydefect, finite-size charge corrections, 16 runs: 2 to 3 s each on 4 vCPUs (AMD EPYC), summing to 41 s.", "Its runs, timed or not, include those on the perfect crystal, and any on an element, but not those behind its hull of competing phases."]}}